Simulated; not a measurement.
{"formula": "Sr4Pd3Ga", "space_group": "Pmm2", "property": "plasma frequency and Fermi velocity", "method": {"name": "r²SCAN", "program": "The DFT code and BoltzTraP2 26.3.1", "known_error": "In our tests on 28 metals, its plasma frequencies missed the measured ones by 13% in the median and were mostly too high, most of all in the magnets Fe and FeSn, at 1.7 and 2.6 times the measured."}, "notes": ["BoltzTraP2 interpolated the bands from 420 irreducible k-points. The sums over the Fermi surface are at 300 K, without spin–orbit coupling. The plasma frequency is Drude's, unscreened. All electrons are taken to have one mean free path λ, which isn't calculated. Correlations that make electrons heavier are left out."], "values": {"plasma_frequency_eV": 2.96, "rms_fermi_velocity_1e5_m_per_s": 4.99, "resistivity_times_mean_free_path_1e-16_ohm_m2": 30.5, "lowest_plasma_frequency_eV": 1.91, "highest_plasma_frequency_eV": 3.65, "resistivity_times_mean_free_path_along_best_axis_1e-16_ohm_m2": 21.5, "resistivity_times_mean_free_path_along_worst_axis_1e-16_ohm_m2": 58.0}, "structure": {"cell": {"a": 4.389, "b": 4.483, "c": 11.61}, "sites": [["Sr", "1a", 0, 0, 0], ["Sr", "1b", 0, 0.5, 0.2976], ["Sr", "1c", 0.5, 0, 0.5145], ["Sr", "1d", 0.5, 0.5, 0.7776], ["Pd", "1a", 0, 0, 0.7183], ["Pd", "1b", 0, 0.5, 0.5735], ["Pd", "1c", 0.5, 0, 0.1976], ["Ga", "1d", 0.5, 0.5, 0.0943]], "relaxed_in": "r²SCAN", "starting_structure": "a calculated one from the Alexandria database"}, "ground_state": {"method": "r²SCAN", "program": "dft", "energy_above_hull_meV_per_atom": 33, "magnetic_order": "none"}, "notes_on_the_results": {"notes": ["The plasma frequency is 3.65 eV along b, 3.04 along a and 1.91 along c, with a root mean square of 2.96. On their own k-mesh, these sums have 0.38 states per eV and atom at the Fermi level.", "The resistivity times λ is 21.5 × 10⁻¹⁶ Ω m² along b, 28.9 along a and 58.0 along c, with a harmonic mean of 30.5."]}, "run_times": {"this_property": ["r²SCAN single point with band energies (8 atoms, 196 k-points, bands at 72 k-points): 36 s on 4 vCPUs (AMD EPYC).", "r²SCAN single point with band energies, 4 runs (8 atoms, 196 k-points): from 17 s (bands at 168 k-points) to 25 s (bands at 420 k-points) on 16 vCPUs (AMD EPYC), summing to 89 s.", "BoltzTraP2, band interpolation and Boltzmann transport, 3 runs (8 atoms, 4 bands): from 3 s (72 irreducible k-points) to 4 s (420 irreducible k-points) on 4 vCPUs (AMD EPYC), summing to 11 s.", "Together these used 27 vCPU-minutes."]}}